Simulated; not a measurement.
{"formula": "La3AuO", "space_group": "Pnma", "property": "electric field gradients and quadrupole couplings", "method": {"name": "r²SCAN+rVV10", "program": "dft", "known_error": "These runs use's own PAW data, which differ from the ground state's."}, "notes": ["The gradients are for atoms at rest. Vzz is the tensor's principal value of largest size. A coupling is the size of eQVzz/h, for the isotope's tabulated quadrupole moment Q (Stone, IAEA, INDC(NDS)-0833, 2021). A site's number counts its element's sites in the structure's order.", "Spin–orbit coupling is left out, which can move the gradients at and beside Au. In our tests it moved some heavy elements' by next to nothing, and Bi's in Bi₂Se₃ by over half."], "caution": "Some of these results are doubtful; see the notes after them.", "values": {"sites": {"La1": {"Vzz_1e21_V_per_m2": 6.44, "asymmetry": 0.22, "isotope": "139La", "quadrupole_coupling_size_MHz": 32.1, "highest_NQR_line_MHz": 6.84}, "La2": {"Vzz_1e21_V_per_m2": 10.2, "asymmetry": 0.88, "isotope": "139La", "quadrupole_coupling_size_MHz": 50.7, "highest_NQR_line_MHz": 9.96}, "Au": {"Vzz_1e21_V_per_m2": 18.9, "asymmetry": 0.63, "Vzz_axis": "at 61° to its shortest bond (to La)", "isotope": "197Au", "quadrupole_coupling_size_MHz": 249, "highest_NQR_line_MHz": 133}, "O": {"Vzz_1e21_V_per_m2": 0.75, "asymmetry": 0.65, "isotope": "17O", "quadrupole_coupling_size_MHz": 0.463, "highest_NQR_line_MHz": 0.13}}}, "structure": {"cell": {"a": 7.322, "b": 10.152, "c": 6.755}, "sites": [["La", "4c", 0.0175, 0.25, 0.1124], ["La", "8d", 0.2025, 0.0496, 0.6943], ["Au", "4c", 0.4182, 0.25, 0.9459], ["O", "4a", 0, 0, 0]], "relaxed_in": "r²SCAN+rVV10", "starting_structure": "a calculated one from the Alexandria database"}, "ground_state": {"method": "r²SCAN+rVV10", "program": "dft", "energy_above_hull_meV_per_atom": 16, "magnetic_order": "none"}, "notes_on_the_results": {"notes": ["By Löwdin's projections in the DFT code, Au's d orbitals hold 9.48 electrons, and dxy + dx²−y² − (dxz + dyz)/2 − dz² is −0.01, with z along the axis of Vzz. These counts move charge from anions to cations, so they compare only between sites with like neighbours, and to about 0.03 electron. A positive imbalance makes Vzz more positive, but uneven p orbitals, which aren't counted, often outweigh it.", "The gradient at Au is less sure than the known error says. Those of linear gold(I) were 11 to 38% too small, and those of square-planar gold(III) up to 1.9 mm/s off, most of all where the measured one is near zero.", "At La1, La2 and O, a coarser mesh of k-points may change the gradient by up to a quarter, or by 0.04 × 10²¹ V/m² where it is small.", "Where the asymmetry is near 1, Vzz's sign and axis say little."]}, "run_times": {"this_property": ["r²SCAN+rVV10 single point with electric field gradients (20 atoms, 392 k-points): 3.9 min on 4 vCPUs (Intel Xeon).", "r²SCAN+rVV10 single point with electric field gradients on a coarser k-mesh as a check (20 atoms, 200 k-points): 46 s on 4 vCPUs (AMD EPYC).", "r²SCAN+rVV10 single point (20 atoms, 200 k-points): 35 s on 16 vCPUs (AMD EPYC).", "Together these used 28 vCPU-minutes."]}}